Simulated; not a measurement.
{"formula": "CaRhF6", "space_group": "P312", "property": "lattice thermal conductivity", "of": {"temperature_K": 600}, "method": {"name": "the phonons' Boltzmann equation with three-phonon, four-phonon and isotope scattering but none by spins, and wave-like tunnelling between branches, on forces from r²SCAN", "program": "The DFT code, phono3py 4.13 and FourPhonon 1.3, with our own scripts for the force constants", "known_error": "Our test against measurement left out runs that failed such a check."}, "notes": ["The crystal is taken as perfectly ordered, and any mixing of its elements on one kind of site, as in a solid solution, would usually lower the conductivity, and greatly if their masses differ widely.", "The forces are those of the antiferromagnetic state that was calculated, at 0 K. Heat that the spins carry is left out, and so is their scattering of phonons. That scattering would lower the lattice's part, above all where the spins are disordered. In our test at 300 K, MnF₂, MnO and MnTe, and NiO and Fe₂O₃ with a U, came out at 0.7 to 1.4 times their measured conductivities, but Cr₂O₃ at 3.4 times.", "Wavevectors q are in the reciprocal axes of the conventional cell.", "The remaining notes are on the crystal's structure and ground state.", "r²SCAN can choose the wrong magnetic order, or give one to a crystal that really has none."], "caution": "Some of these results are doubtful; see the notes after them.", "values": {"conductivity_W_per_m_K": null}, "structure": {"cell": {"a": 5.153, "c": 4.983}, "sites": [["Ca", "1a", 0, 0, 0], ["Rh", "1d", "1/3", "2/3", 0.5], ["F", "6l", 0.0335, 0.3677, 0.2725]], "relaxed_in": "r²SCAN", "starting_structure": "a calculated one from the Alexandria database"}, "ground_state": {"method": "r²SCAN", "program": "dft", "energy_above_hull_meV_per_atom": 0, "magnetic_order": "antiferromagnetic"}, "notes_on_the_results": {"notes": ["The conductivity isn't settled, since the fitted force constants miss the harmonic forces by 7.5%, where the limit is 5%. That is a failure of the fit, which in a magnet or a metal can come of the electrons changing their state as the atoms move.", "The fitted force constants miss the cubic forces by 34.9%, where the limit is 25%. That is a failure of the fit, which in a magnet or a metal can come of the electrons changing their state as the atoms move. Its phonons' widths are on average 14.7% of their frequencies, where we trust this perturbation theory only up to 8%. Without four-phonon scattering, whose calculated rates are unsure once they are so high, the mean width would be 8.6%. The solution itself came to 1.35 W/(m K), as a mean over directions. That and the figures below may be far off, and count as no values. In our tests, crystals that were too anharmonic mostly came out at 0.4 to 0.9 times their measured conductivities, but CuI at 4 times. The force constants were fitted to the forces in 84 randomly displaced supercells, with Born charges found by perturbation theory with PBEsol+U, on the crystal as relaxed in that, with a U of 3.5 eV on Rh.", "By direction, the solution came to 1.08 W/(m K) in the plane of a and b, and 1.88 along c.", "The heat capacity is 2.76 MJ/(m³ K). In displacements as large as classical thermal motion's, the cubic forces are 29% of the harmonic ones. The strongest bonds set that figure, which says little of a loosely held atom. Over all the modes, most of which carry little heat, the phonons' widths are on average 14.7% of their frequencies, and would be 8.6% without four-phonon scattering. Four-phonon collisions make 33% of the scattering of those that carry the heat.", "Half of the heat is carried by phonons below 54 cm⁻¹, and nine tenths below 249, in a spectrum that reaches 659 and whose widest gap runs from 471 to 547. Half is carried by free paths of over 1.8 nm, in modes that hold 2.6% of the heat capacity. Half is carried by phonons that are faster than 2.9 km/s, and half by those that live longer than 0.91 ps. These medians follow whichever modes still carry the heat, so more scattering can raise them.", "By frequency, in steps of 50 cm⁻¹ from zero, the shares of the heat are 48, 19, 15, 6, 4, 3, 1 and 1%, with 5% above 400. By branch, counted from the lowest at each wavevector, the first 6 carry 21, 24, 13, 4, 8 and 11%, and the other 18 together 19%.", "These are the 8 modes with the largest shares of the heat on this mesh of 1,331 wavevectors, each with its number of equivalent wavevectors, its frequency, speed and lifetime, and their joint share: branch 2 at q = (1/11, 0, 1/11), ×12, 21 cm⁻¹, 3.7 km/s, 4.2 ps, 4.2%; branch 3 at q = (1/11, 0, 0), ×6, 26 cm⁻¹, 3.6 km/s, 6.0 ps, 3.3%; branch 3 at q = (1/11, 0, 1/11), ×12, 42 cm⁻¹, 3.9 km/s, 2.6 ps, 2.9%; branch 2 at q = (1/11, 0, 0), ×6, 23 cm⁻¹, 3.1 km/s, 5.6 ps, 2.3%; branch 2 at q = (2/11, 0, 1/11), ×12, 33 cm⁻¹, 3.4 km/s, 2.9 ps, 1.8%; branch 1 at q = (2/11, 0, 1/11), ×12, 24 cm⁻¹, 3.6 km/s, 2.4 ps, 1.7%; branch 3 at q = (0, 0, 1/11), ×2, 28 cm⁻¹, 4.3 km/s, 6.5 ps, 1.7%; branch 1 at q = (1/11, 1/11, 1/11), ×6, 31 cm⁻¹, 3.8 km/s, 3.4 ps, 1.4%. The modes nearest Γ also stand for the longer waves that the mesh misses, so their shares, and those of the lowest frequencies, depend on the mesh. The four-phonon rates are sampled at random, so the lifetime and share of a mode that is scattered mostly that way can be far off.", "It would be 35% higher without four-phonon scattering, the same with one isotope of each element, and the same by relaxation times, which treat every collision as resisting the flow. Tunnelling between modes gives 47% of it, or 0.63 W/(m K), which is left out of the shares of the heat above. Our own correction for the longest sound waves, which phono3py's mesh samples poorly, gives 4% of the conductivity. In grains of 100 nm, whose walls scatter every phonon, it is 1.31 W/(m K), or 97% as much. That includes 0.64 W/(m K) of tunnelling, which was calculated again with the walls' scattering added to the modes' widths. Of the heat in those grains, tunnelling aside, half is carried below 56 cm⁻¹ and nine tenths below 260, and the lowest three branches carry 56%. With tunnelling, the conductivity within such a grain is 1.05 W/(m K) along a, 1.05 along b and 1.84 along c. Tunnelling isn't calculated again for the mean values without four-phonon scattering and with one isotope of each element, but is held at 0.63 W/(m K).", "By the fitted force constants, the lowest optical mode at Γ is 81 cm⁻¹, with 90% of its kinetic energy on F; and the lowest mode of the waves that double the cell, at M, is 34 cm⁻¹, with 44% of its kinetic energy on F, 33% on Rh and 23% on Ca. Under 40 cm⁻¹ the fit can be off by tens of cm⁻¹, and can hide a weak instability. A mode can be low because its atoms are heavy, so these shares needn't show which atom is held most loosely.", "At 600 K its phonons are strongly damped. Heat then also shifts their frequencies, which is left out, and can change the value by a third or more.", "A separate calculation of its harmonic spectrum, by frozen waves, found no imaginary mode at its own wavevectors.", "The remaining notes are on the crystal's structure and ground state.", "Without a U, the gap in r²SCAN of a compound with moments on an open d shell can be several times too narrow.", "The ground state leaves out spin–orbit coupling, which is strong on Rh, and can change or remove the moments, and with them the order and any gap."]}, "run_times": {"this_property": ["Drawing of randomly displaced supercells: 2 s on 4 vCPUs (Intel Xeon).", "r²SCAN single point, 88 runs (spin-polarised): from 74 s (48 atoms, 3×3×3 k-mesh) to 8.8 min (80 atoms, 30 k-points) on 16 vCPUs (AMD EPYC), summing to 4.8 h.", "PBEsol+U single point, 5 runs (16 atoms, spin-polarised): from 8 s (48 k-points) to 22 s (196 k-points) on 4 vCPUs (AMD EPYC), summing to 56 s.", "PBEsol+U search for the lowest filling of the orbitals, 2 runs (16 atoms, 12 k-points, spin-polarised, light settings): 3 to 24 s each on 4 vCPUs (AMD EPYC).", "PBEsol+U relaxation (16 atoms, 48 k-points, spin-polarised, 6 steps): 20 s on 4 vCPUs (AMD EPYC).", "PBEsol+U single point with band energies (16 atoms, 196 k-points, bands at 52 k-points, spin-polarised): 22 s on 16 vCPUs (AMD EPYC).", "PBEsol+U single point with band energies (16 atoms, 196 k-points, bands at 9 k-points, spin-polarised): 23 s on 4 vCPUs (AMD EPYC).", "PBEsol+U DFPT permittivity and Born charges with their ground state (16 atoms, 144 k-points, further k-points of its own for the field's response, spin-polarised): 54 s on 16 vCPUs (AMD EPYC).", "phono3py and FourPhonon, phonon Boltzmann transport with three-phonon scattering and randomly sampled four-phonon processes, after a fit of force constants to given forces (8 atoms, 1,331 three-phonon q-points): 5.2 min on 16 vCPUs (AMD EPYC).", "Together these used 78 vCPU-hours."]}}